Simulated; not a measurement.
{"formula": "Pr2SnI2", "space_group": "P-3m1", "property": "refractive index and optical absorption", "method": {"name": "r²SCAN+rVV10 by independent particles, moved to HSE06's gap, without excitons, local fields, phonons or spin–orbit coupling", "program": "our DFT code", "known_error": "We have no test with 4f electrons held in the core, and in our tests on 54 other crystals with direct gaps over 1.2 eV, it missed the refractive index measured below the gap by 3% on average."}, "notes": ["Local fields would lower the index and the absorption most for light polarised perpendicular to its layers. In our tests on four layered semiconductors, that index less the one within the layers was 0.2 to 0.6 too high, so a large birefringence may be half the real one, and a small one many times too small or of the wrong sign. If p, d or f levels of I form a band edge, spin–orbit coupling mixes them, which can shrink the spread between polarisations. The 4f electrons of Pr are held in the core, so every transition from or to them is missing, and the real crystal can absorb light below these onsets.", "The remaining notes are on the crystal's structure and ground state.", "Pr is calculated as trivalent, with its 4f electrons held in the core, so their moment and levels are left out. Its PAW file is pslibrary's, regenerated with an added f projector that was set by agreement with VASP."], "caution": "Some of these results are doubtful; see the notes after them.", "structure": {"cell": {"a": 4.528, "c": 10.888}, "sites": [["Pr", "2d", "1/3", "2/3", 0.1637], ["Sn", "1a", 0, 0, 0], ["I", "2d", "1/3", "2/3", 0.655]], "relaxed_in": "r²SCAN+rVV10", "starting_structure": "a calculated one from the Alexandria database"}, "values": {"refractive_index_at_long_wavelengths": 4.02, "electronic_permittivity": 16.2, "refractive_index_at_589_nm": 2.19, "refractive_index_at_589_nm_by_polarisation": {"across c": 1.58, "along c": 3.08}, "birefringence_at_long_wavelengths": 1.458, "birefringence_at_589_nm": 1.493, "abbe_number": null, "onset_of_direct_absorption_at_1_per_μm_eV": 0.57, "onset_above_band_gap_eV": 0.39, "onset_of_direct_absorption_at_10_per_μm_eV": 0.65, "direct_absorption_at_589_nm_per_μm": 17, "efficiency_of_an_ideal_solar_cell_0.5_μm_thick_by_direct_absorption_percent": 1.0}, "ground_state": {"method": "r²SCAN+rVV10", "program": "our DFT code", "energy_above_hull_meV_per_atom": 0, "magnetic_order_without_4f_moments": "none"}, "notes_on_the_results": {"notes": ["Every transition is moved up by 0.17 eV, which makes the least direct gap 0.57 eV, as in HSE06. The band gap in HSE06 is 0.18 eV, and without phonons nothing is absorbed between the two.", "The transition across r²SCAN+rVV10's least direct gap, at M, is allowed: its Kane energy 2|p|²/m is 1.30 eV, as a mean over polarisations (1.9 across c and 0.00 along c).", "Some polarisation reaches 1 per μm at 0.57 eV, and at 1.09 eV all of them do, a spread of 0.52 eV. By axis, it is first reached at 0.57 eV across c and 1.09 eV along c.", "Up to 8 eV, the mean ε₂, smoothed by 0.1 eV, has peaks of 18 at 0.8 eV, 7.8 at 3.8 eV and 9.2 at 5.7 eV.", "Light of 589 nm lies above the direct gap, so the index there is the real part of a complex one, which we haven't tested and which can change fast with the wavelength. The mean index rises by 0.5759 from 656 to 486 nm, for an Abbe number of 2.1, which doesn't count, since the crystal absorbs at or near those wavelengths.", "Sunlight (AM1.5G) offers 69.0 mA/cm² above the band gap of 0.18 eV, of which a film 500 nm thick on a mirror, with no reflection at its front, absorbs 63.5 by direct transitions. With only the radiative loss of a perfect absorber with that gap, a film's efficiency would be 1.0%.", "Where absorption is strong near so narrow a direct gap, a small error in that gap changes the index greatly, even at long wavelengths. So the index, the permittivity and any birefringence may be far off.", "Spin–orbit coupling, which is left out, may take much of so narrow a gap or invert it, which would make this spectrum's edge false.", "The onsets share the error of HSE06's gap. We have no test on a narrow gap among heavy atoms with 4f electrons in the core, and in our tests on 56 compounds of Tl, Pb or Bi, HSE06 without spin–orbit coupling missed the measured gap by 0.5 eV on average, and was usually too wide.", "The remaining notes are on the crystal's structure and ground state.", "A further run in VASP shows that spin–orbit coupling may open, close or invert a gap in the ground state.", "In r²SCAN+rVV10, a gap as narrow as this crystal's is often half the real one, or less."]}, "run_times": {"this_property": ["Our DFT code, HSE06 single point with band energies, 2 runs (5 atoms, 72 k-points): 26 s (bands at 1 k-point) and 57 s (bands at 5 k-points) on 16 vCPUs (Intel Xeon).", "Our DFT code, r²SCAN+rVV10 single point with independent-particle optics (5 atoms, 400 k-points, 78 bands, k·p interpolation between the k-points): 43 s on 4 vCPUs (Intel Xeon).", "Our DFT code, r²SCAN+rVV10 single point with independent-particle optics (5 atoms, 400 k-points, 1 k-point for the optics, 18 empty bands): 28 s on 4 vCPUs (Intel Xeon).", "Together these used 27 vCPU-minutes."]}}